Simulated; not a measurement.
{"formula": "K2AgNpO6", "space_group": "I4/mmm", "property": "relaxed structure and formation energy", "method": {"name": "r²SCAN", "program": "dft", "known_error": "On compounds of Pa to Cm in our tests, with or without rVV10, it missed over 50 measured formation enthalpies by 0.07 to 0.08 eV per atom and 147 volumes by 2.2% on average."}, "notes": ["A learned potential took the relaxation's first steps, and DFT finished it. No distortion of lower symmetry was looked for, except any that an order of spins or orbitals brings, so the crystal may be unstable against one.", "The values with spin–orbit coupling rest on a further run, with no atom moved. All the others leave it out. With Pa to Cm we haven't tested the coupling's effect on the formation energy against measurement, and it can differ much between functionals and between programs.", "The hull is built from a list of measured and predicted phases of these elements, in the same method. Most of those were relaxed by a learned potential and then loosely by DFT, which in a few left the potential's cell as it was.", "In our tests the cohesive energies of 22 transition metals missed by 0.4 eV per atom on average, and a compound carries its elements' errors in proportion.", "In our tests the cohesive energies of Th to Cm missed by up to 1 eV per atom.", "A label such as O1 counts that element's sites, in the structure's order.", "The formation energy is relative to bcc K, fcc Ag, α-Np and O₂ molecules.", "Our list of phases has no other structure of this formula, so none was compared.", "Neptunium has no stable isotope, so this crystal is radioactive.", "Where empty 5f levels set the gap, that in r²SCAN can be far narrower than a hybrid functional's, and we haven't tested it against measurement."], "caution": "Some of these results are doubtful; see the notes after them.", "values": {"formation_energy_eV_per_atom": -1.882, "energy_above_hull_meV_per_atom": 58, "cohesive_energy_eV_per_atom": 4.48, "band_gap_eV": 0.85, "gap_is_direct": false, "least_direct_gap_eV": 1.04, "density_g_per_cm3": 5.7, "volume_Å3_per_atom": 15.11, "magnetic_order": "none", "formation_energy_with_spin_orbit_eV_per_atom": -1.923, "band_gap_with_spin_orbit_eV": 0.79, "least_direct_gap_with_spin_orbit_eV": 0.89, "dimensions_of_bonding": 3, "is_polar": false, "nearest_neighbours_Å": {"Np–O": 1.86, "Ag–O": 1.99, "K–O": 2.9}, "neighbours": {"K": "12 O (4 at 2.90 and 8 at 3.06 Å) [distorted KO₁₂ cuboctahedron]", "Ag": "6 O (4 at 1.99 and 2 at 2.73 Å) [AgO₄ square]", "Np": "6 O (2 at 1.86 and 4 at 2.06 Å) [NpO₆ octahedron, uneven bonds]", "O1": "1 Np at 1.86 Å, 1 Ag at 2.73 Å and 4 K at 2.90 Å", "O2": "1 Ag at 1.99 Å, 1 Np at 2.06 Å and 4 K at 3.06 Å"}, "shortest_distances_of_other_pairs_Å": {"K–Ag": 3.67, "K–Np": 3.67}, "lowest_mixture_of_other_formulas": [{"formula": "K2NpO4", "space_group": "I4/mmm", "share_of_atoms": 0.7, "formation_energy_eV_per_atom": -2.722, "structure_is_from": "the Materials Project"}, {"formula": "AgO", "space_group": "P2_1/c", "share_of_atoms": 0.2, "formation_energy_eV_per_atom": -0.156, "structure_is_from": "the Materials Project"}, {"formula": "O2", "space_group": "C2/m", "share_of_atoms": 0.1, "formation_energy_eV_per_atom": -0.028, "structure_is_from": "the Materials Project"}], "energy_above_that_mixture_meV_per_atom": 58}, "structure": {"cell": {"a": 5.736, "c": 9.188}, "sites": [["K", "4d", 0, 0.5, 0.25], ["Ag", "2a", 0, 0, 0], ["Np", "2b", 0, 0, 0.5], ["O", "4e", 0, 0, 0.297], ["O", "8h", 0.2454, 0.2454, 0]], "relaxed_in": "r²SCAN", "before_relaxation": {"source": "a calculated one from the Alexandria database", "space_group": "I4/mmm", "cell": {"a": 5.793, "c": 9.52}, "sites": [["K", "4d", 0, 0.5, 0.25], ["Ag", "2a", 0, 0, 0], ["Np", "2b", 0, 0, 0.5], ["O", "4e", 0, 0, 0.3003], ["O", "8h", 0.2479, 0.2479, 0]]}}, "notes_on_the_results": {"notes": ["Through its 6 O, Ag shares corners with 6 Np. Through its 6 O, Np shares corners with 6 Ag. That count leaves out K.", "No moments survive from a start with parallel spins.", "The band gap is indirect, from the zone-boundary point k = (0.5, 0, 0.5) to the zone-boundary point k = (0, 0, 1). The least direct gap lies at the zone-boundary point k = (0.5, 0, 0.5). Here k is in the reciprocal axes of the conventional cell."]}, "run_times": {"relaxation_and_ground_state": ["r²SCAN single point, 4 runs (10 atoms): from 5 s (75 k-points) to 40 s (75 k-points, spin-polarised) on 4 vCPUs (Intel Xeon), summing to 83 s.", "r²SCAN single point (10 atoms, 75 k-points, spin-polarised): 19 s on 16 vCPUs (Intel Xeon).", "r²SCAN relaxation (10 atoms, 5×5×5 k-mesh, 6 steps): 69 s on 4 vCPUs (Intel Xeon).", "r²SCAN single point with band energies, 3 runs (10 atoms, 144 k-points): from 9 s (bands at 29 k-points) to 15 s (bands at 92 k-points) on 4 vCPUs (Intel Xeon), summing to 34 s.", "r²SCAN+SOC single point with band energies (10 atoms, 75 k-points, bands at 9 k-points): 33 s on 4 vCPUs (Intel Xeon).", "Together these used 20 vCPU-minutes."]}}